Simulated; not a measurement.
{"property": "formation energy and charge levels of a defect in a 2D semiconductor or insulator", "host": "monolayer GaS (GaSe type)", "formula": "GaS", "defect": "P on a site of Ga", "symbol": "P_Ga", "series": ["Atoms on a site of Ga, in monolayer GaS, with what is put in changing", "Monolayers with P on the site of a cation, with the host changing"], "method": "Plane-wave PAW DFT in our DFT code, on a free-standing monolayer that repeats only in its plane, with no symmetry and no vibrations. r²SCAN+rVV10 made 84 rough relaxations in a cell of 48 sites at one k-point, from different sites, remade bonds, random moves and net spins, and from the lowest neutral shapes among 120 relaxations in a learned potential. The search had no starts from the learned potential PET-MAD. In 3,051 other cases its starts gave a neutral form over 0.1 eV (4% of a typical gap) below the other first starts' in 1.0%, and such a form of another defect in 2.4%. That test covered only neutral states. r²SCAN+rVV10 relaxed the lowest few at each charge in the main cell of 144 sites at Γ, and HSE06, which has no dispersion here, relaxed the lowest few of those, and each charge's shape at the next. r²SCAN+rVV10 also tried HSE06's lowest. rev-vdW-DF2 relaxed only r²SCAN+rVV10's lowest, or failing that HSE06's. Each of these three functionals has its own lattice, which is held. Forces were brought under 0.025 eV/Å. The charges from −2 to +2 were tried. The screened hybrid is a single point on HSE06's structure. It is r²SCAN with a share of exact exchange that follows the sheet's calculated screening, from 15% at short range to 100% at long range. Spin–orbit coupling is only in the values that name it, which are single points with any moment along the normal. Each listed charge's lowest state in the main cell was tested by our DFT code's search for lower electronic states. A charged cell is corrected to a lone defect by our own form of the dielectric-slab correction (after Komsa and others, Phys. Rev. X 4, 031044), with r²SCAN+rVV10's static polarisabilities and the far atoms' potentials. VASP 6.6.1 repeated r²SCAN+rVV10's structures as single points.", "lab_check_and_known_error": "This kind missed its lab check for levels, sites and ionisation energies, and passed it for the type of doping. The levels were measured by tunnelling in Mo and W dichalcogenides on substrates, while these sheets are free, and are themselves uncertain by 0.1 to 0.35 eV. With spin–orbit shifts added, HSE06's one-electron levels missed 21 measured depths by 0.30 eV on average (14% of the gap, against a mark of 10%), mostly by being shallower, and ordered 87% of clearly different pairs rightly. Its charge transition levels missed 12 by 0.29 eV (15%), the screened hybrid's by 0.27 (14%), and both ordered only 55% rightly. HSE06 had the measured type of doping in 24 of 26 cases, and the site, shape or spin in 10 of 14, some of them measured on thicker crystals, and two hosts' ionisation energies missed by 3% on average. Before doubtful measurements were set aside those were 25 of 29, 10 of 15 and, for three hosts, 6%. No formation energy was checked against a measurement. In r²SCAN+rVV10, and mostly in Mo and W dichalcogenides, a cell about twice as large moved formation energies and levels by 0.02 eV on average (under 1% of the mean energy or gap), though a shallow carrier's can move by 0.2. In that functional VASP repeated 49 formation energies to 0.02 eV on average (0.7% of their mean size), and 99 levels to under 0.01 eV (0.3% of the gap). In 59 cases from across this kind, a search with three times the starts found an HSE06 state that was over 0.1 eV lower (4% of a typical gap) at 10 of 195 charges, by up to 0.85 eV, though at none in a Mo or W dichalcogenide.", "definitions": "A defect counts as named while its guests stay near their sites and no other atom leaves its own by most of a bond. Other defects of the same atoms, such as swaps, weren't searched in full. Charge transition levels are thermodynamic, between the lowest shapes and spins found at each charge, and include the weakly screened energy of charging a sheet in vacuum. Of the band gaps, only the screened hybrid's and G₀W₀'s have that energy too, so a level just beyond another method's edge (a negative depth) can be inside a free sheet's gap. The screened hybrid's depths can be a few tenths of an eV too large, as its gap is mostly wider than G₀W₀'s and lacks spin–orbit coupling. A substrate or a dielectric would narrow the gap, and make donors and acceptors shallower. A carrier spreads over the cell if its mean weight on the outer half of the atoms is over 60% of that on all. A charge that is only such a carrier isn't counted, and a method that doesn't hold a charge has no value for its levels. A defect that is positive at mid-gap acts as a donor, and one that is negative as an acceptor, while a neutral one may still be a deep trap. There two charges are given where a level lies within 0.1 eV, and a neutral defect's spread carrier counts as given up. The screening length is 2π times the in-plane polarisability. One-electron levels are Kohn–Sham eigenvalues above that method's valence band, aligned by the far atoms with no charge correction. They're among the ten bands on either side of the last filled one, less those that spread over the cell. Without spin or spin–orbit coupling each holds two electrons. HSE06's solid reservoirs have r²SCAN+rVV10's cells, which are scaled to its own minimum unless they hold layers, chains or molecules. In a limit that is rich in one of the host's elements, the monolayer sets the other's, and no further compound is considered. A method in which the monolayer is unstable against its elements has no such limits. Heights count from the bent sheet, and nearest atoms are in Å from the defect's middle, with z along the normal. Moments are Hirshfeld's. A small v is a vacancy.", "notes": ["P_Ga(-2) fits the model of its charge poorly, so its correction is less sure.", "In HSE06 the charge -1 is stable over less than 0.15 eV, which is within the method's error."], "host_values": {"lattice_constants_Å": {"HSE06": [3.598], "r²SCAN+rVV10": [3.577], "rev-vdW-DF2": [3.61]}, "bonds_in_HSE06_Å": {"Ga–S": [2.33], "Ga–Ga": [2.46]}, "band_gap_eV": {"HSE06": 3.24, "screened hybrid": 4.29, "r²SCAN+rVV10": 2.81, "rev-vdW-DF2": 2.43, "r²SCAN+rVV10 with spin–orbit coupling": 2.8, "G₀W₀ from r²SCAN, on HSE06's structure": 4.25}, "valence_band_from_the_vacuum_eV": {"HSE06": -6.78, "screened hybrid": -7.34, "r²SCAN+rVV10": -6.49, "rev-vdW-DF2": -6.45, "r²SCAN+rVV10 with spin–orbit coupling": -6.49}, "static_screening_length_in_r²SCAN+rVV10_Å": 32.8, "carriers_trapped_by_the_perfect_sheet": {"about": "In the same cells and methods, the sheet with no defect was searched for a pair of holes or of electrons that traps itself, from joined atoms and broken bonds, and in HSE06 for a single carrier, from a few distortions. A positive depth means that they are lower trapped than in the band, and a negative one that the state is metastable. No barrier to trapping was calculated, and none of this was checked against a measurement.", "states": [{"carriers": "two electrons", "structure_in_HSE06": "Of the host's atoms, these have drawn together: Ga–Ga from 4.36 to 2.71 Å. Of the host's atoms, these have drawn apart: Ga–S from 2.33 to 3.26 Å and Ga–S from 2.33 to 3.27 Å.", "transition": "(0/-2)", "below_the_conduction_band_eV": {"HSE06": -0.64, "screened hybrid": -0.13, "r²SCAN+rVV10": -0.77}}, {"carriers": "a hole", "structure_in_HSE06": "No bond is made or broken. The largest moment is 0.12 μB, on Ga.", "transition": "(+1/0)", "above_the_valence_band_eV": {"HSE06": -0.27, "screened hybrid": 0.25}}, {"carriers": "two holes", "structure_in_HSE06": "Of the host's atoms, these have drawn apart: Ga–Ga from 2.46 to 4.32 Å.", "transition": "(+2/0)", "above_the_valence_band_eV": {"HSE06": -0.43, "screened hybrid": 0.01, "r²SCAN+rVV10": -0.83}}]}, "formation_energy_eV_per_formula_unit": {"HSE06": -1.55, "r²SCAN+rVV10": -1.46, "rev-vdW-DF2": -1.28}}, "formation_energy_when_neutral_eV": {"from black P and solid Ga (Cmce)": {"HSE06": 2.65, "r²SCAN+rVV10": 2.68, "rev-vdW-DF2": 2.43, "r²SCAN+rVV10 in VASP": 2.69}, "on the two limits": "They are lower bounds, since a guest's own compounds with the host's elements may form first, which can raise them by several eV.", "Ga-rich, with P from black P": {"HSE06": 2.65, "r²SCAN+rVV10": 2.68, "rev-vdW-DF2": 2.43}, "S-rich, with P from black P": {"HSE06": 1.1, "r²SCAN+rVV10": 1.22, "rev-vdW-DF2": 1.16}}, "charge_with_the_Fermi_level_at_mid_gap": {"HSE06": "0", "screened hybrid": "0", "r²SCAN+rVV10": "0", "rev-vdW-DF2": "0"}, "charges_stable_within_the_gap": {"HSE06": [2, 1, 0, -1, -2], "screened hybrid": [2, 1, 0, -1, -2]}, "charge_transition_levels": [{"transition": "(+2/+1)", "from_the_vacuum_eV": {"HSE06": -6.23, "screened hybrid": -6.37, "r²SCAN+rVV10": -6.32, "rev-vdW-DF2": -6.38, "r²SCAN+rVV10 with spin–orbit coupling": -6.32, "r²SCAN+rVV10 in VASP": -6.33}, "above_the_valence_band_eV": {"HSE06": 0.55, "screened hybrid": 0.97, "r²SCAN+rVV10": 0.17, "rev-vdW-DF2": 0.07, "r²SCAN+rVV10 with spin–orbit coupling": 0.17}, "below_the_conduction_band_eV": {"HSE06": 2.69, "screened hybrid": 3.33, "r²SCAN+rVV10": 2.63, "rev-vdW-DF2": 2.36, "r²SCAN+rVV10 with spin–orbit coupling": 2.63}}, {"transition": "(+1/0)", "from_the_vacuum_eV": {"HSE06": -6.05, "screened hybrid": -6.08, "r²SCAN+rVV10": -5.99, "rev-vdW-DF2": -6.09, "r²SCAN+rVV10 with spin–orbit coupling": -5.99, "r²SCAN+rVV10 in VASP": -5.98}, "above_the_valence_band_eV": {"HSE06": 0.73, "screened hybrid": 1.26, "r²SCAN+rVV10": 0.51, "rev-vdW-DF2": 0.36, "r²SCAN+rVV10 with spin–orbit coupling": 0.51}, "below_the_conduction_band_eV": {"HSE06": 2.51, "screened hybrid": 3.04, "r²SCAN+rVV10": 2.3, "rev-vdW-DF2": 2.07, "r²SCAN+rVV10 with spin–orbit coupling": 2.3}}, {"transition": "(0/-1)", "from_the_vacuum_eV": {"HSE06": -3.9, "screened hybrid": -4.0, "r²SCAN+rVV10": -4.0, "rev-vdW-DF2": -4.13, "r²SCAN+rVV10 with spin–orbit coupling": -4.0, "r²SCAN+rVV10 in VASP": -4.01}, "above_the_valence_band_eV": {"HSE06": 2.88, "screened hybrid": 3.33, "r²SCAN+rVV10": 2.49, "rev-vdW-DF2": 2.32, "r²SCAN+rVV10 with spin–orbit coupling": 2.49}, "below_the_conduction_band_eV": {"HSE06": 0.36, "screened hybrid": 0.96, "r²SCAN+rVV10": 0.31, "rev-vdW-DF2": 0.11, "r²SCAN+rVV10 with spin–orbit coupling": 0.31}}, {"transition": "(-1/-2)", "from_the_vacuum_eV": {"HSE06": -3.76, "screened hybrid": -3.74, "r²SCAN+rVV10": -3.7, "rev-vdW-DF2": -3.89, "r²SCAN+rVV10 with spin–orbit coupling": -3.7, "r²SCAN+rVV10 in VASP": -3.71}, "above_the_valence_band_eV": {"HSE06": 3.02, "screened hybrid": 3.59, "r²SCAN+rVV10": 2.8, "rev-vdW-DF2": 2.55, "r²SCAN+rVV10 with spin–orbit coupling": 2.79}, "below_the_conduction_band_eV": {"HSE06": 0.22, "screened hybrid": 0.7, "r²SCAN+rVV10": 0.01, "rev-vdW-DF2": -0.12, "r²SCAN+rVV10 with spin–orbit coupling": 0.01}}], "agreement_of_the_methods": "HSE06, r²SCAN+rVV10 and rev-vdW-DF2 agree on the sign of the formation energy from the elements, and span 0.25 eV, or 9% of the largest. HSE06, screened hybrid, r²SCAN+rVV10 and rev-vdW-DF2 agree on its charge at mid-gap. From the vacuum, the 4 functionals' (+2/+1) levels span 0.15 eV, or 5% of HSE06's gap. From the vacuum, the 4 functionals' (+1/0) levels span 0.10 eV, or 3% of HSE06's gap. From the vacuum, the 4 functionals' (0/-1) levels span 0.23 eV, or 7% of HSE06's gap. From the vacuum, the 4 functionals' (-1/-2) levels span 0.19 eV, or 6% of HSE06's gap.", "states": [{"charge": 2, "method": "HSE06", "net_spin_μB": 0, "structure": "One P lies on a site of Ga, with 3 S at 2.10 Å and 1 Ga at 2.54 Å.", "Bader_charges_e": ["P +0.82"], "one_electron_levels_in_the_gap_eV": {"HSE06": ["2.52: empty, 55% on S, 30% on Ga, 15% on P", "2.68 (×2): empty, 41% on S, 38% on Ga, 21% on P", "2.99: empty, 55% on Ga, 41% on S", "3.15 (×2): empty, 58% on Ga, 36% on S, 6% on P"], "r²SCAN+rVV10 with spin–orbit coupling": ["1.93 (×2): empty", "2.12 (×4): empty", "2.51 (×2): empty", "2.64 (×4): empty"]}, "charge_correction_eV": 3.11, "nearest_atoms": ["P 0.00 0.00 1.15", "S 0.00 1.89 2.08", "S 1.64 -0.94 2.08", "S -1.64 -0.94 2.08", "Ga 0.00 0.00 -1.38"]}, {"charge": 1, "method": "HSE06", "net_spin_μB": 1, "structure": "One P lies 0.11 Å inwards and 0.10 Å sideways from a site of Ga, with 2 S at 2.11 Å and 1 Ga at 2.45 Å. From it, that site's other neighbours are 1 S at 2.66 Å.", "largest_moments_μB": ["S 0.41", "P 0.31", "Ga 0.06"], "Bader_charges_e": ["P +0.49"], "one_electron_levels_in_the_gap_eV": {"HSE06": ["0.50: up, filled, 54% on S, 31% on P, 15% on Ga", "2.86: up, empty, 46% on S, 38% on Ga, 16% on P", "2.96: up, empty, 43% on Ga, 39% on S, 18% on P", "1.98: down, empty, 55% on S, 26% on P, 19% on Ga", "2.94: down, empty, 44% on S, 43% on Ga, 13% on P", "3.02: down, empty, 48% on Ga, 39% on S, 13% on P"], "r²SCAN+rVV10 with spin–orbit coupling": ["0.51: filled", "1.48: empty", "2.29: empty", "2.41 (×2): empty", "2.50: empty"]}, "charge_correction_eV": 0.78, "nearest_atoms": ["P 0.00 0.00 1.08", "S -1.63 -0.92 2.05", "S 1.63 -0.92 2.05", "Ga 0.00 -0.02 -1.37", "S -0.01 2.29 2.43", "Ga -1.77 -3.13 1.11", "Ga 1.77 -3.13 1.10"]}, {"charge": 0, "method": "HSE06", "net_spin_μB": 0, "structure": "One P lies 0.50 Å inwards and 1.10 Å sideways from a site of Ga, with 2 S at 2.13 Å and 1 Ga at 2.35 Å. From it, that site's other neighbours are 1 S at 3.59 Å.", "Bader_charges_e": ["P +0.24"], "one_electron_levels_in_the_gap_eV": {"HSE06": ["0.06: filled, 60% on S, 35% on Ga", "0.30: filled, 57% on S, 26% on Ga, 17% on P", "3.18: empty, 54% on Ga, 41% on S, 6% on P"], "r²SCAN+rVV10 with spin–orbit coupling": ["0.06 (×2): filled", "0.35 (×2): filled", "2.70 (×2): empty"]}, "nearest_atoms": ["P 0.47 0.27 0.68", "S 1.23 -1.19 2.03", "S -0.42 1.66 2.03", "Ga -0.49 -0.28 -1.39", "S -2.29 -1.32 2.32", "Ga 1.43 2.94 1.20", "Ga 3.26 -0.23 1.21", "Ga 3.18 -0.25 -1.24", "Ga 1.37 2.88 -1.24", "S 1.36 -1.32 -2.29", "S -0.46 1.84 -2.30", "S 3.17 1.83 2.29", "Ga -4.03 -0.35 1.32", "Ga -2.32 -3.32 1.32", "Ga -2.36 2.80 1.14", "Ga 1.25 -3.44 1.14"], "next_states_found": [{"higher_by_eV": {"HSE06": 0.14}, "net_spin_μB": 0, "structure": "One P lies 0.21 Å inwards and 0.07 Å sideways from a site of Ga, with 2 S at 2.14 Å and 1 Ga at 2.38 Å. From it, that site's other neighbours are 1 S at 3.20 Å. The sheet bends by 0.2 Å across the cell."}]}, {"charge": -1, "method": "HSE06", "net_spin_μB": 1, "structure": "One P lies 0.52 Å inwards and 0.97 Å sideways from a site of Ga, with 1 S at 2.13 Å and 1 Ga at 2.32 Å. From it, that site's other neighbours are 2 S at 2.74 and 3.51 Å.", "largest_moments_μB": ["P 0.43", "S 0.28", "S 0.06", "Ga 0.06"], "Bader_charges_e": ["P -0.08"], "one_electron_levels_in_the_gap_eV": {"HSE06": ["0.08: up, filled, 64% on S, 36% on Ga", "0.19: up, filled, 63% on S, 35% on Ga", "0.58: up, filled, 51% on S, 25% on Ga, 24% on P", "1.18: up, filled, 48% on S, 37% on P, 14% on Ga", "0.09: down, filled, 64% on S, 35% on Ga", "0.20: down, filled, 65% on S, 34% on Ga", "0.77: down, filled, 48% on S, 28% on P, 24% on Ga", "2.71: down, empty, 45% on S, 35% on P, 20% on Ga"], "r²SCAN+rVV10 with spin–orbit coupling": ["0.08 (×2): filled", "0.20 (×2): filled", "0.63: filled", "0.79: filled", "1.19: filled", "2.21: empty"]}, "charge_correction_eV": 0.78, "nearest_atoms": ["P 0.43 0.23 0.71", "S 1.27 -1.22 2.03", "Ga -0.35 -0.34 -1.40", "S -2.24 -1.32 2.40", "S -0.43 2.04 2.58", "Ga 3.22 -0.21 1.17", "Ga 1.31 2.89 1.36", "Ga 1.36 2.89 -1.11", "Ga 3.18 -0.25 -1.28", "S -0.42 1.85 -2.23", "Ga -3.93 -0.30 1.37", "Ga -2.26 -3.26 1.31", "Ga -2.17 2.87 1.39", "S 3.20 1.83 2.29", "Ga 1.32 -3.38 1.09"], "next_states_found": [{"higher_by_eV": {"HSE06": 0.02}, "net_spin_μB": 1, "structure": "One P lies 0.38 Å inwards and 0.42 Å sideways from a site of Ga, with 1 S at 2.14 Å and 1 Ga at 2.32 Å. From it, that site's other neighbours are 2 S at 2.83 and 3.16 Å. The sheet bends by 0.2 Å across the cell."}]}, {"charge": -2, "method": "HSE06", "net_spin_μB": 0, "structure": "One P lies 0.47 Å inwards and 0.54 Å sideways from a site of Ga, with 1 S at 2.15 Å and 2 Ga at 2.29 and 2.50 Å. From it, that site's other neighbours are 2 S at 3.21 and 3.41 Å. Of the host's atoms, these have drawn apart: Ga–S from 2.33 to 2.96 Å. The sheet bends by 0.2 Å across the cell.", "Bader_charges_e": ["P -0.28"], "one_electron_levels_in_the_gap_eV": {"HSE06": ["0.04 (×2): filled, 64% on S, 34% on Ga", "0.17: filled, 63% on S, 32% on Ga, 5% on P", "0.23: filled, 64% on S, 35% on Ga", "0.36: filled, 76% on S, 21% on Ga", "0.90: filled, 68% on S, 19% on Ga, 14% on P", "1.18: filled, 40% on S, 38% on P, 22% on Ga"], "r²SCAN+rVV10 with spin–orbit coupling": ["0.05 (×4): filled", "0.08 (×2): filled", "0.18 (×2): filled", "0.23 (×2): filled", "0.43 (×2): filled", "1.02 (×2): filled", "1.25 (×2): filled"]}, "charge_correction_eV": 3.14, "nearest_atoms": ["P 0.00 0.00 0.80", "S -0.52 1.73 1.97", "Ga -0.44 0.03 -1.44", "Ga 2.45 -0.18 1.30", "S -2.54 -1.29 2.69", "S 1.79 -1.52 3.00", "Ga 1.26 2.96 1.11", "Ga -2.30 -3.15 1.48", "Ga -4.03 -0.29 1.38", "Ga 1.36 -3.18 1.58", "Ga -2.34 2.87 1.06", "S 1.31 -1.27 -2.29", "Ga 3.07 -0.25 -1.09"]}], "lowest_neutral_shapes_of_the_search": [{"method": "r²SCAN+rVV10, roughly, in the small cell", "above_the_lowest_eV": 0.0, "net_spin_μB": 0, "structure": "One P lies 0.48 Å inwards and 1.08 Å sideways from a site of Ga, with 2 S at 2.14 Å and 1 Ga at 2.34 Å. From it, that site's other neighbours are 1 S at 3.50 Å."}, {"method": "r²SCAN+rVV10, roughly, in the small cell", "above_the_lowest_eV": 0.14, "net_spin_μB": 0, "structure": "One P lies 0.23 Å inwards from a site of Ga, with 2 S at 2.15 Å and 1 Ga at 2.36 Å. From it, that site's other neighbours are 1 S at 3.16 Å. The sheet bends by 0.2 Å across the cell."}, {"method": "r²SCAN+rVV10, roughly, in the small cell", "above_the_lowest_eV": 1.05, "net_spin_μB": 0, "structure": "One Ga lies 0.93 Å inwards and 0.82 Å sideways from a site of Ga, with 1 P at 2.23 Å and 3 S at 2.29, 2.38 and 2.58 Å. From it, that site's other neighbours are 1 S at 3.26 Å. One P lies 1.17 Å inwards and 1.38 Å sideways from a site of Ga, with 2 S at 2.14 and 2.18 Å and 1 Ga at 2.23 Å. From it, that site's other neighbours are 2 S at 3.18 and 3.65 Å. Those two sites are 2.44 Å apart, one above the other."}], "run_times": ["r²SCAN+rVV10 single point in our DFT code (48 atoms): 14 s on 4 vCPUs (AMD EPYC).", "r²SCAN+rVV10 rough relaxations of the search, up to eight in turn, in our DFT code, 17 runs (48 atoms): 39 to 936 s each on 4 vCPUs (AMD EPYC 9755).", "relaxations with a learned potential, and not DFT (48 atoms): 4 s on one shared H100.", "r²SCAN+rVV10 single point in our DFT code, 7 runs (144 atoms): 38 to 182 s each on 16 vCPUs (AMD EPYC, AMD EPYC 9755).", "r²SCAN+rVV10 relaxation in our DFT code, 7 runs (144 atoms): 132 to 341 s each on 16 vCPUs (AMD EPYC 9755, Intel Xeon 6975P-C).", "HSE06 single point in our DFT code (144 atoms): 14 s on one H200.", "HSE06 relaxation in our DFT code, 15 runs (144 atoms): 12 to 41 s each on one H100.", "HSE06 search for a lower electronic state in our DFT code, 6 runs (144 atoms): 31 to 51 s each on one H100.", "r²SCAN+rVV10 search for a lower electronic state in our DFT code, 6 runs (144 atoms): 258 to 400 s each on 16 vCPUs (AMD EPYC 9755).", "screened hybrid single point in our DFT code (144 atoms): 35 s on one H200.", "screened hybrid single point with a search for a lower electronic state in our DFT code, 5 runs (144 atoms): 46 to 116 s each on one H100.", "rev-vdW-DF2 single point in our DFT code (144 atoms): 43 s on 16 vCPUs (AMD EPYC).", "rev-vdW-DF2 relaxation with a search for a lower electronic state in our DFT code, 5 runs (144 atoms): 133 to 351 s each on 16 vCPUs (AMD EPYC 9755, Intel Xeon 6975P-C).", "r²SCAN+rVV10 spin–orbit single point in our DFT code (144 atoms): 12 s on one H200.", "r²SCAN+rVV10 spin–orbit single point with a search for a lower electronic state in our DFT code, 5 runs (144 atoms): 18 to 38 s each on one H100."]}